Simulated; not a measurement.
{"film": "amorphous Ga–Zn oxide (Ga:Zn = 1:5)", "defect": "two H in an oxygen vacancy", "method": "Plane-wave PAW DFT in VASP 6.6.1, with the potentials In_d, Ga_d_GW, Zn, O and H, at 450 eV, in a periodic amorphous cell of about 72 metal atoms, made self-consistent at the one k-point (¼, ¼, ¼). Each run begins with a rough one in PBEsol, which in a charged cell gives a BRMIX warning, as it starts from neutral atoms. Every run is a single point at a structure that r²SCAN relaxed in our DFT code, in a cell that a learned potential had quenched. A defect's structure is a minimum from a search about one site. It needn't be the lowest there, nor its charge the stable one. The cell has one defect for about 100 O, and a uniform background cancels any charge. Its O are matched to the perfect film's by the least movement, which also names any vacant site, and a distance from the defect is from the nearest of that site and its H. r²SCAN and LAK are meta-GGAs, and HSE06 is a screened hybrid. A shift is a core electron's binding energy, as XPS sees it, less its element's mean in the perfect cell. An initial-state shift has no hole, and is that of the depth of r²SCAN's 1s level, for the metals too. A shift with the hole comes from the cost in total energy of taking an electron from one atom's O 1s, In 3d, Ga 2p or Zn 2p shell and out of the cell, while the valence electrons relax, without spin, and the atoms and the other core electrons are held. That cost less the 1s level's depth is set against its mean over eight O, or two atoms of that metal, drawn at random from the perfect cell, and the difference is added to the initial-state shift. A defect's cell is aligned with the perfect one on the levels of the half of the atoms that lie furthest from the defect. The atoms described are any hydroxyl's O, the nearest metal to any H on metal and, where electrons are trapped, the nearby metal or pair of metals whose spheres gain most s electrons in r²SCAN. Beside an H, those must also match the metals that hold the electrons in our DFT code. If that leaves no O or no metal, the most changed one is added, which is that within 4 Å whose 1s level the defect moves most, up or down. In, Ga and Zn count as bonded to O within 2.65, 2.35 and 2.5 Å, and to H within 2.45, 2.2 and 2.25, and H to O within 1.3.", "film's_making": "The film is modelled by 7 cubic, periodic and stoichiometric cells of 150 atoms, with no surface and no hydrogen of their own. A learned potential cooled each from a melt, at 30 K/ps from 1,900 to 700 K, at no pressure. Most compositions were cooled more slowly, but those like this one then tend to crystallise. 1 more of this film's cells was dropped for beginning to crystallise. r²SCAN relaxed the cells to zero pressure, though a cube keeps a shear stress of about 1 GPa, and aged them: it put a vacancy (neutral, and +2) or a proton at each O, or a hydride beside each metal atom, relaxed, undid that and relaxed again, and kept any form that was over 0.04 eV lower with no O–O or metal–metal bond. A wider search can still find lower ones. A sputtered or ALD film isn't made so, and its structure may differ.", "known_errors": "An initial-state shift can have the wrong sign beside a defect: in our first 450 or so defects, r²SCAN's hole added 0.4 to 1.0 eV at a hydroxyl, and took 0.3 to 1.0 eV from a metal with trapped electrons, 0.2 ± 0.1 from a hydride's metal and 0.1 ± 0.2 from an O beside a vacancy. Beside a charged defect that was alone, with no free carriers, the shifts would be roughly 0.2 eV higher for each positive charge and lower for each negative one, which can be 100% of them, and that isn't added. The few drawn atoms leave the zero of the shifts with a hole unsure by about 0.04 eV, or 8% of a shift of 0.5 eV. In five defects' cells, a cutoff of 600 eV or four k-points moved r²SCAN's shifts by at most 0.01 eV, or 2% of their mean size. Between gases, such shifts were within about 5% of those of PySCF with all electrons, though each metal had only two or three gases. No larger cell was tried, and no second code has repeated a film.", "lab_check": "Against hydroxyls' measured O 1s shifts in eight crystalline hydroxides and oxyhydroxides, r²SCAN's were 14% (0.16 eV) off on average, mostly too small, which passes our bar of 25%. LAK's and HSE06's were 12% off. In amorphous InGaZnO₄, ZnGa₂O₄ and ZnAl₂O₄, seven separations of O 1s from a metal's line, less the same in that metal's own oxide, were 92% (0.23 eV) off in r²SCAN, which misses that bar, though the sources themselves scatter by 0.1 to 0.3 eV. The shifts of metal–metal bonds in GaSe and InSe had the right sign and were 33% too small, but are too few for a test. No shift at a vacancy or a hydride was checked.", "series": "XPS shifts: pairs of H in oxygen vacancies in amorphous Ga–Zn oxide (Ga:Zn = 1:5)", "cell": {"name": "cell 4, site 130", "atoms_with_no_defect": "Ga12 Zn60 O78", "side_Å": 12.46, "film's_density_g/cm³": 5.27}, "charge": "0", "hydrogen_is": "two H on metals", "metals_about_the_vacant_site_in_the_perfect_film": "GaZn3", "atoms_within_4_Å_of_the_defect_or_described_below,_by_their_numbers_in_this_cell,_xyz_in_Å": "the vacant site: 1.68 0.42 0.38; H 149: 0.00 0.00 0.00; H 150: 2.12 0.96 0.26; Ga 6: 0.47 -1.02 1.11; Zn 18: 1.70 0.27 -1.20; Zn 70: 1.45 2.59 0.93; Zn 52: 3.75 -0.20 0.68; O 81: 2.14 -1.18 1.88; O 106: 4.41 0.93 -0.79; O 109: 2.98 3.44 0.09; Ga 8: 3.55 2.49 -1.37; O 114: -0.72 -0.88 2.52; O 100: 2.21 1.68 -2.41; O 119: -0.18 -2.69 0.66; O 131: 1.42 -1.40 -1.97; Zn 17: -2.06 0.29 1.89; O 134: -0.43 2.75 0.39; O 82: 1.27 2.37 2.87; O 74: 4.34 0.17 2.50; O 94: -3.29 -0.05 0.55; O 87: 3.82 -2.22 -0.04; Zn 21: -3.20 0.49 -1.30; Ga 1: -0.25 -3.56 -0.92; Ga 11: 3.19 -0.96 3.48; Ga 0: -1.18 3.33 -1.17; O 113: -2.49 2.22 -1.95; Zn 54: 3.10 -3.03 1.55; Zn 56: 2.71 -2.78 -1.64; Zn 28: -1.15 -2.98 2.38; Zn 12: 0.55 -1.48 -3.67", "atoms": [{"line": "O 1s of atom 74", "is": "the most changed O within 4 Å", "neighbours_(and_how_many_O_each_metal_has)": "Ga at 1.89 Å (5 O), Zn at 1.90 Å (4 O), Zn at 1.94 Å (4 O)", "from_the_defect_Å": 3.25, "in_the_perfect_film": "Ga at 1.85 Å (4 O), Zn at 1.93 Å (4 O), Zn at 1.93 Å (4 O)", "moved_from_there_Å": 0.07, "initial-state_shift_in_r²SCAN_eV": -0.41, "of_which_the_change_from_the_perfect_film_eV": -0.33, "shift_with_the_hole_eV": {"r²SCAN": -0.35, "LAK": -0.34, "HSE06": -0.36}}, {"line": "Ga 2p of atom 6", "is": "the nearest metal to an H on metal", "neighbours": "O at 1.84, 1.84 and 1.86 Å; H at 1.58 Å; nearest metal Zn at 2.84 Å", "from_the_defect_Å": 1.58, "in_the_perfect_film": "O at 1.83, 1.84, 1.85 and 1.86 Å; nearest metal Zn at 2.84 Å", "moved_from_there_Å": 0.38, "initial-state_shift_in_r²SCAN_eV": 0.31, "of_which_the_change_from_the_perfect_film_eV": 0.08, "shift_with_the_hole_eV": {"r²SCAN": 0.18, "LAK": 0.18, "HSE06": 0.16}}, {"line": "Zn 2p of atom 18", "is": "the nearest metal to an H on metal", "neighbours": "O at 1.86 and 1.92 Å; H at 1.67 and 2.10 Å; nearest metal Zn at 2.82 Å", "from_the_defect_Å": 1.59, "in_the_perfect_film": "O at 1.84, 1.88, 1.96 and 2.46 Å; nearest metal Ga at 2.85 Å", "moved_from_there_Å": 0.38, "initial-state_shift_in_r²SCAN_eV": 1.07, "of_which_the_change_from_the_perfect_film_eV": 0.67, "shift_with_the_hole_eV": {"r²SCAN": 0.68, "LAK": 0.64, "HSE06": 0.68}}], "other_atoms_within_4_Å": {"columns": "the atom (and its neighbours), its distance from the defect in Å, its initial-state shift in r²SCAN, and the change in that from the perfect film, in eV", "rows": ["Zn 70 (3 O and 1 H, was 4 O) 1.88 0.31 0.54", "Zn 52 (4 O and 1 H, was 4 O) 2.04 0.33 0.07", "O 81 (Ga2Zn2, was Ga2Zn) 2.25 0.21 0.30", "O 106 (GaZn2, was GaZn3) 2.52 -0.13 -0.31", "O 109 (GaZn2) 2.64 -0.25 -0.09", "Ga 8 (4 O) 2.66 -0.19 -0.12", "O 114 (GaZn3) 2.77 0.21 -0.10", "O 100 (Ga2Zn) 2.77 0.05 -0.09", "O 119 (Ga2Zn) 2.77 -0.07 -0.18", "O 131 (Zn3) 2.80 -0.30 -0.11", "Zn 17 (3 O) 2.81 0.64 -0.01", "O 134 (GaZn2) 2.82 0.08 0.01", "O 82 (Zn4) 3.08 0.04 0.11", "O 94 (Zn4) 3.34 0.43 -0.11", "O 87 (Zn4) 3.42 0.20 -0.19", "Zn 21 (4 O) 3.49 0.05 -0.12", "Ga 1 (4 O) 3.69 0.03 -0.12", "Ga 11 (5 O, was 4 O) 3.72 0.28 0.19", "Ga 0 (4 O) 3.72 -0.18 -0.03", "O 113 (GaZn3) 3.86 0.32 -0.05", "Zn 54 (4 O, was 3 O) 3.91 0.56 -0.12", "Zn 56 (4 O) 3.92 -0.19 -0.10", "Zn 28 (4 O) 3.98 -0.05 -0.18", "Zn 12 (4 O) 4.00 -0.40 0.01"]}, "initial-state_shifts_in_r²SCAN_of_the_cell's_77_O": {"mean_change_from_the_perfect_film_of_the_13_within_4_Å_eV": -0.09, "greatest_eV": {"here": 0.69, "at_the_same_sites_in_the_perfect_film": 0.91}, "number_over_+0.8_eV": {"here": 0, "at_the_same_sites_in_the_perfect_film": 1}}, "mean_seconds_for_one_hole_on_16_vCPUs,_with_the_last_two_starting_from_r²SCAN's_orbitals": {"the start in PBEsol": 286, "r²SCAN": 308, "LAK": 382, "HSE06": 3029}, "run_times": ["r²SCAN ground state, with core levels and field gradients, in VASP, 2 runs (150 to 151 atoms): 467 to 489 s each on 16 vCPUs (AMD EPYC).", "single points with a core hole in r²SCAN, then LAK, then HSE06, in VASP, 3 runs (151 atoms): 3,777 to 4,379 s each on 16 vCPUs (AMD EPYC).", "LAK ground state, with core levels and field gradients, in VASP (151 atoms): 603 s on 16 vCPUs (AMD EPYC).", "HSE06 ground state, with core levels and field gradients, in VASP (151 atoms): 2,393 s on 16 vCPUs (AMD EPYC)."]}